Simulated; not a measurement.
{"formula": "ZnGa9Al2", "space_group": "P4/mmm", "property": "electric field gradients and quadrupole couplings", "method": {"name": "r²SCAN", "program": "dft", "known_error": "In our tests on 74 crystals, 83 quadrupole couplings of various elements lay typically 10% from the measured ones, and within 25% four times in five, though small ones can be far off."}, "notes": ["The gradients are for atoms at rest. Vzz is the tensor's principal value of largest size. A coupling is the size of eQVzz/h, for the isotope's tabulated quadrupole moment Q (Stone, IAEA, INDC(NDS)-0833, 2021). A site's number counts its element's sites in the structure's order."], "caution": "Some of these results are doubtful; see the notes after them.", "structure": {"cell": {"a": 5.092, "c": 8.097}, "sites": [["Zn", "1a", 0, 0, 0], ["Ga", "1c", 0.5, 0.5, 0], ["Ga", "2e", 0, 0.5, 0.5], ["Ga", "2h", 0.5, 0.5, 0.3334], ["Ga", "4i", 0, 0.5, 0.1662], ["Al", "2g", 0, 0, 0.3304]], "relaxed_in": "r²SCAN", "starting_structure": "a calculated one from the Alexandria database"}, "values": {"sites": {"Zn": {"Vzz_1e21_V_per_m2": -3.09, "asymmetry": 0.0, "isotope": "67Zn", "quadrupole_coupling_size_MHz": 9.1, "highest_NQR_line_MHz": 2.73}, "Ga1": {"Vzz_1e21_V_per_m2": -2.06, "asymmetry": 0.0, "isotope": "69Ga", "quadrupole_coupling_size_MHz": 8.52, "highest_NQR_line_MHz": 4.26}, "Ga2": {"Vzz_1e21_V_per_m2": 2.86, "asymmetry": 0.12, "isotope": "69Ga", "quadrupole_coupling_size_MHz": 11.8, "highest_NQR_line_MHz": 5.93}, "Ga3": {"Vzz_1e21_V_per_m2": -2.28, "asymmetry": 0.0, "isotope": "69Ga", "quadrupole_coupling_size_MHz": 9.43, "highest_NQR_line_MHz": 4.71}, "Ga4": {"Vzz_1e21_V_per_m2": 2.23, "asymmetry": 0.84, "isotope": "69Ga", "quadrupole_coupling_size_MHz": 9.21, "highest_NQR_line_MHz": 5.12}, "Al": {"Vzz_1e21_V_per_m2": -1.2, "asymmetry": 0.0, "Vzz_axis": "along c (along its bonds to Al and Zn)", "isotope": "27Al", "quadrupole_coupling_size_MHz": 4.27, "highest_NQR_line_MHz": 1.28}}}, "ground_state": {"method": "r²SCAN", "program": "dft", "energy_above_hull_meV_per_atom": 153, "magnetic_order": "none"}, "notes_on_the_results": {"notes": ["By Löwdin's projections, Al's p orbital along the axis of Vzz holds 0.74 electrons, and the two across it 0.59 each on average. These counts move charge from anions to cations, so they compare only between sites with like neighbours, and to about 0.03 electron. In our tests an imbalance of under 0.2 electron followed the gradient poorly.", "At Zn, Ga1, Ga2, Ga3 and Ga4, a coarser mesh of k-points may change the gradient by up to a quarter, or by 0.04 × 10²¹ V/m² where it is small.", "Where the asymmetry is near 1, Vzz's sign and axis say little."]}, "run_times": {"this_property": ["r²SCAN single point with electric field gradients (12 atoms, 968 k-points): 15 s on 16 vCPUs (Intel Xeon).", "r²SCAN single point with electric field gradients (12 atoms, 392 k-points): 39 s on 4 vCPUs (Intel Xeon).", "r²SCAN single point (12 atoms, 392 k-points): 63 s on 4 vCPUs (Intel Xeon).", "Together these used 11 vCPU-minutes."]}}